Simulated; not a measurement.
{"formula": "K2AuO2", "space_group": "I4/mmm", "property": "refractive index and optical absorption", "method": {"name": "r²SCAN by independent particles, moved to HSE06's gap, without excitons, local fields, phonons or spin–orbit coupling", "program": "dft", "known_error": "We have no test on magnets, and in our tests on 54 other crystals with direct gaps over 1.2 eV, it missed the refractive index measured below the gap by 3% on average."}, "notes": ["The onsets share the error of HSE06's gap. We have no test on such magnets, and in our tests on 44 magnetic insulators of 3d metals HSE06 missed the measured gap by 0.7 eV on average.", "The remaining notes are on the crystal's structure and ground state.", "Where the moments lie on non-metals, the gap in r²SCAN can be far narrower than a hybrid functional's.", "r²SCAN can choose the wrong magnetic order, or give one to a crystal that really has none."], "caution": "Some of these results are doubtful; see the notes after them.", "structure": {"cell": {"a": 3.931, "c": 13.433}, "sites": [["K", "4e", 0, 0, 0.3426], ["Au", "2a", 0, 0, 0], ["O", "4e", 0, 0, 0.1428]], "relaxed_in": "r²SCAN", "starting_structure": "a calculated one, made by putting other elements into a structure from the Materials Project or the Crystallography Open Database and relaxing it with the learned potential PET-OMat"}, "values": {"refractive_index_at_long_wavelengths": 2.04, "electronic_permittivity": 4.24, "refractive_index_at_589_nm": 1.68, "refractive_index_at_589_nm_by_polarisation": {"across c": 1.38, "along c": 2.28}, "birefringence_at_long_wavelengths": 0.633, "birefringence_at_589_nm": 0.957, "abbe_number": null, "onset_of_direct_absorption_at_1_per_μm_eV": 1.73, "onset_above_band_gap_eV": 0.25, "onset_of_direct_absorption_at_10_per_μm_eV": 1.73, "direct_absorption_at_589_nm_per_μm": 5.9, "efficiency_of_an_ideal_solar_cell_0.5_μm_thick_by_direct_absorption_percent": 10.3}, "ground_state": {"method": "r²SCAN", "program": "dft", "energy_above_hull_meV_per_atom": 36, "magnetic_order": "antiferromagnetic"}, "notes_on_the_results": {"notes": ["Every transition is moved up by 1.29 eV, which makes the least direct gap 1.73 eV, as in HSE06. The band gap in HSE06 is 1.48 eV, and without phonons nothing is absorbed between the two.", "The transition across r²SCAN's least direct gap is weak: its Kane energy 2|p|²/m is 0.02 eV, as a mean over polarisations (0.03 across c and 0.00 along c). No transition at that point up to 3.0 eV higher has a mean Kane energy of 1 eV. But absorption is strong just above that gap, so the transition across the least direct gap doesn't describe the edge.", "Up to 9 eV, the mean ε₂, smoothed by 0.1 eV, has peaks of 3.2 at 1.8 eV, 14 at 3.1 eV and 5.5 at 6.4 eV.", "Light of 589 nm lies above the direct gap, so the index there is the real part of a complex one, which we haven't tested and which can change fast with the wavelength. The mean index rises by 1.1293 from 656 to 486 nm, for an Abbe number of 0.6, which doesn't count, since the crystal absorbs at or near those wavelengths.", "The mean indices, the absorption, its onsets and the efficiency are from n and k averaged over the three principal polarisations, whose permittivities are the eigenvalues of the complex tensor. The electronic permittivity is the mean of those eigenvalues in the static limit, and so needn't be the mean index squared. At 589 nm the three polarisations have indices of 1.33, 1.43 and 2.28, and coefficients 4πk/λ of 3.2, 1.9 and 12 per μm. The calculated state has less symmetry than the space group, so the principal polarisations aren't those that the space group singles out, and this spectrum is that of one domain. A figure across c is from ε averaged over that plane. Where the polarisations differ much, a real film or powder can be far from their mean, depending on its grains' size and orientation.", "Sunlight (AM1.5G) offers 29.7 mA/cm² above the band gap of 1.48 eV, of which a film 500 nm thick on a mirror, with no reflection at its front, absorbs 9.7 by direct transitions. With only the radiative loss of a perfect absorber with that gap, a film's efficiency would be 10.3%. That is as uncertain as the absorption near the edge.", "At photon energies where a polarisation has a negative ε₁ and an ε₂ under 0.05, it reflects light and hardly absorbs it, so its k counts as zero in the absorption, the onsets and the efficiency.", "The shift exceeds the gap that it corrects, so the strength of the absorption near the edge is uncertain. Where that absorption is strong, the index is uncertain too, even at long wavelengths. In a magnet one shift for all transitions is crude, and those within an ion's own shell, which colour many such crystals, are missing. Its magnetic order, with its orbitals, has less symmetry than the given structure, and so adds to any difference between polarisations. Domains, or warmth, would average that part out. If p, d or f levels of Au form a band edge, spin–orbit coupling mixes them, which can brighten a weak or forbidden transition, though not one that parity forbids.", "The order of its spins splits polarisations that the given structure makes alike, so the spread of the onsets is unsure, and the birefringence may owe something to that order.", "The remaining notes are on the crystal's structure and ground state.", "A distortion to a lower symmetry strains the crystal by up to 2.4%, which is averaged out in the structure that is given."]}, "run_times": {"this_property": ["HSE06 single point with band energies (10 atoms, 36 k-points, bands at 5 k-points, spin-polarised): 23 s on 16 vCPUs (AMD EPYC).", "r²SCAN single point with independent-particle optics (10 atoms, 200 k-points, 100-point k-mesh for the optics, 89 bands, k·p interpolation between the k-points, spin-polarised): 28 s on 16 vCPUs (AMD EPYC).", "r²SCAN single point with independent-particle optics (10 atoms, 200 k-points, 1 k-point for the optics, 13 empty bands, spin-polarised): 28 s on 16 vCPUs (AMD EPYC).", "Together these used 21 vCPU-minutes."]}}